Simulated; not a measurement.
{"title": "On amorphous HfF₄, one Hf atom takes 2 C₂H₅ in exchange for the surface's halide", "sort": "ligand exchange", "process": "A model of a step in thermal atomic layer etching. Materials and reagents are varied systematically, so this pair needn't be a known or workable etch.", "surface": "amorphous HfF₄. The reacting atom is one of the top Hf atoms, chosen for its low coordination. It starts with 6 F as neighbours, of which 2 F are terminal.", "notation": "Each energy is that of its equation's right side less the left, so it's negative where energy is released. What isn't in square brackets is a gas.", "series": [{"series": "On fluorides and fluorinated surfaces, a metal atom takes 2 C₂H₅ in exchange for the surface's halide", "what_changes": "the surface", "here": "amorphous HfF₄"}, {"series": "On surfaces of HfF₄, a metal atom takes 2 C₂H₅ in exchange for the surface's halide", "what_changes": "the face or the site", "here": "amorphous HfF₄"}, {"series": "On amorphous HfF₄, one Hf atom takes 2 of an anionic ligand in exchange for the surface's halide", "what_changes": "the ligand", "here": "C₂H₅"}, {"series": "On amorphous HfF₄, one Hf atom takes one C₂H₅ after another", "what_changes": "their number", "here": 2}], "method": {"slab": "The slab is the lowest of 16 melts that were quenched within about 25 ps by the learned potential PET-MAD with D3(BJ). Both its sides were relaxed in r²SCAN+rVV10 before its lowest atoms were held. For this record DFT relaxed all but the 41 held atoms of the slab's 105 (Hf₂₁F₈₄), in a periodic cell of 11.80 by 11.80 Å at 90° (1.39 nm²) that is 30 Å high.", "dft": "Plane-wave PAW DFT in our DFT code, with a cutoff of 570 eV (around which the plane waves fade out), the Γ point alone, Gaussian smearing of 0.02 eV and a dipole correction. Each gas is one molecule in a box, at the same cutoff. Structures were converged on r²SCAN+rVV10's own forces, to 0.03 eV/Å unless a doubt says otherwise, by our optimiser, in which a learned potential only chooses the next point. Each energy is then a single point with a search for lower electronic states, magnetic ones included. The values in HSE06-D3(BJ), rev-vdW-DF2, RPBE and ωB97M-V are such single points on r²SCAN+rVV10's structures, and not those methods' own minima or saddles. RPBE has no dispersion term, so can put a state that dispersion binds, as it does a large adsorbed molecule, far too high.", "search": "Each changed surface was searched with the potential PET-MAD-S 1.6, learned from r²SCAN without spin, with D3(BJ) added, in 144 to 480 relaxations from random starts, short hot dynamics, ligands placed anew and hops of anions. Only forms in which every ligand is whole and bonded to the reacting atom, and no other metal atom has moved by over 1.6 Å, were counted. Those counts include a deeper search, from new starts and with more moves of anions, for the surface with 2 C₂H₅ on its Hf atom and 2 F fewer and the surface without its Hf atom and 4 F. For the surface with 1 C₂H₅ on its Hf atom and 1 F fewer, DFT also relaxed a form that was found from another start, or on the matching slab of Zr. Molecules' shapes and spins were searched with the learned potential OrbMol-v2. DFT relaxed the lowest one or few of each, and its own lowest is given. A lower form may exist."}, "known_errors": ["This sort missed our check against the temperatures at which chlorosilanes and TiCl₄ begin to etch fluoride powders, which tests only an order. Over 17 cases, the energy of an atom's whole removal from one flat face in r²SCAN+rVV10 put 28 of 38 like pairs (74%) in the measured order, where the mark was 75% and chance gives 50%. Those cases rest on seven slabs, and no other ligand or sort of surface was tested.", "A search with twice the effort and another seed led DFT to a form of one of the changed surfaces over 0.1 eV lower in 11 of 46 repeated cases (by up to 1.33 eV). Those repeats were made without any deeper search. On halides, slabs with 1.5 to 2.1 times the atoms changed 12 cases' energies by 0.076 eV on average (2.1% of their mean size), and by at most 0.22. VASP, on the same structures and where it found the same total moments, changed 26 cases' energies by 0.035 eV on average (1.3% of their mean size), and by at most 0.18. A finer k-mesh changed 24 cases' energies by 0.007 eV on average (0.2% of their mean size), and by at most 0.08.", "With two or more ligands on the atom, one search alone can miss a far lower form. ", "Molecules and crystals passed our check of the changes between like cases, against measured or tabulated enthalpies, which include the vibrations that these energies lack. r²SCAN+rVV10's mean errors, with their shares of the enthalpies' mean size, were 0.17 eV (5%) for 19 sublimations of halides, 0.10 eV (9%) for 13 gaseous dimers and adducts, 0.31 eV (33%) for 9 gas reactions that each exchange two to four F for Cl (half of it from InF₃ alone) and 0.33 eV (35%) for 4 reactions that form gaseous acetylacetonates. In the first two groups its values mostly lie above the enthalpies. On r²SCAN+rVV10's structures the four shares were 4, 8, 50 and 52% in HSE06-D3(BJ); 11, 10, 39 and 46% in rev-vdW-DF2; 43, 42, 41 and 53% in RPBE; 4, 5, 35 and 24% in ωB97M-V.", "Energies are electronic ones, extrapolated to no smearing, with no zero-point, thermal or entropy terms and no spin–orbit coupling. They hold for this slab and coverage, and the slab's size wasn't varied for this case.", "These are differences between minima. No barrier was calculated, nor any decomposition of the ligands, and each gas is the one written molecule, though some would condense or form larger ones."], "doubts": ["An amorphous surface has many unlike sites, and this is one site of one small model."], "values": [{"quantity": "energy to take up the last ligand from its acid", "definition": "[the surface with 1 C₂H₅ on its Hf atom and 1 F fewer] + C₂H₆ → [the surface with 2 C₂H₅ on its Hf atom and 2 F fewer] + HF", "eV": {"r²SCAN+rVV10": 2.49, "HSE06-D3(BJ)": 2.28, "rev-vdW-DF2": 2.36, "ωB97M-V": 2.41}}, {"quantity": "energy for the atom to leave with its ligands", "definition": "[the surface with 2 C₂H₅ on its Hf atom and 2 F fewer] → [the surface without its Hf atom and 4 F] + HfF₂(C₂H₅)₂", "eV": {"r²SCAN+rVV10": 3.12, "HSE06-D3(BJ)": 2.91, "rev-vdW-DF2": 2.33, "ωB97M-V": 3.18}}, {"quantity": "energy for the atom to leave as its plain halide", "definition": "[the starting surface] → [the surface without its Hf atom and 4 F] + HfF₄", "eV": {"r²SCAN+rVV10": 3.0, "HSE06-D3(BJ)": 2.72, "rev-vdW-DF2": 2.23, "ωB97M-V": 3.05}}, {"quantity": "energy of the whole removal from this site", "definition": "[the starting surface] + 2 C₂H₆ → [the surface without its Hf atom and 4 F] + HfF₂(C₂H₅)₂ + 2 HF", "eV": {"r²SCAN+rVV10": 7.85, "HSE06-D3(BJ)": 7.35, "rev-vdW-DF2": 6.94, "RPBE": 5.54, "ωB97M-V": 7.8}, "agreement": "The 4 methods with dispersion agree on the sign, and span 0.91 eV, or 12% of r²SCAN+rVV10's value. RPBE, without dispersion, has the same sign as r²SCAN+rVV10."}, {"quantity": "energy to take up the last ligand from another reagent", "definition": "[the surface with 1 C₂H₅ on its Hf atom and 1 F fewer] + Zn(C₂H₅)₂ → [the surface with 2 C₂H₅ on its Hf atom and 2 F fewer] + ZnF(C₂H₅)", "eV": {"r²SCAN+rVV10": 1.17, "HSE06-D3(BJ)": 1.06, "rev-vdW-DF2": 1.09, "ωB97M-V": 1.14}}, {"quantity": "energy of the whole removal from this site by that reagent", "definition": "[the starting surface] + 2 Zn(C₂H₅)₂ → [the surface without its Hf atom and 4 F] + HfF₂(C₂H₅)₂ + 2 ZnF(C₂H₅)", "eV": {"r²SCAN+rVV10": 5.21, "HSE06-D3(BJ)": 4.91, "rev-vdW-DF2": 4.41, "RPBE": 2.97, "ωB97M-V": 5.27}, "agreement": "The 4 methods with dispersion agree on the sign, and span 0.86 eV, or 17% of r²SCAN+rVV10's value. RPBE, without dispersion, has the same sign as r²SCAN+rVV10."}], "notes": ["In the search for the surface with 2 C₂H₅ on its Hf atom and 2 F fewer, the learned potential met a form 0.81 eV below its own lowest, in which a ligand broke up or bonded to another atom than a metal's, and which DFT didn't calculate. That potential is unreliable where electrons pass to such a metal: it put a hydride on ZrF₄ 2.2 eV lower with its H moved to an F, which in r²SCAN+rVV10 is 2.7 eV higher.", "With 2 C₂H₅, a form with a ligand on a neighbouring atom may lie lower."], "states": {"about": "All of these are r²SCAN+rVV10's, unless a key names another method. An atom's number is its place in the cell, and a bonded neighbour is any atom within about 1.3 times the sum of the covalent radii. A slab's gap and edges are those of the whole thin slab at its k-points, surface states and underside included, so they aren't the material's own. Where a molecule has no bound empty level, its LUMO is a state of its box. The dipole is the whole cell's, and is positive where its positive end is on top. Numbers differ from state to state. Positions are those of the reacting atom, its ligands and their bonded neighbours, or of the atoms around a vacancy, with the vacuum along +z.", "each": [{"state": "the starting surface", "formula": "Hf₂₁F₈₄", "bonded_neighbours_Å": {"Hf101": "F58 1.88, F29 1.88, F81 2.06, F43 2.08, F40 2.08, F64 2.14"}, "bonds_that_tie_it_to_the_surface_Å": {"Hf101": [2.06, 2.08, 2.08, 2.14]}, "bader_charges_e": {"Hf101": 2.89}, "gap_eV": {"r²SCAN+rVV10": 6.51, "HSE06-D3(BJ)": 8.09}, "band_edges_from_the_vacuum_eV": {"r²SCAN+rVV10": {"highest_filled": -10.42, "lowest_empty": -3.9}, "HSE06-D3(BJ)": {"highest_filled": -11.54, "lowest_empty": -3.45}}, "dipole_e_Å": 0.31, "positions_Å": "F29 11.54 6.23 16.30; F40 10.16 8.56 15.70; F43 10.86 7.35 13.63; F58 8.60 5.91 16.45; F64 8.46 6.97 13.86; F81 10.44 4.86 14.20; Hf101 9.96 6.53 15.32"}, {"state": "the surface with 1 C₂H₅ on its Hf atom and 1 F fewer", "formula": "Hf₂₁C₂H₅F₈₃", "other_starts_relaxed_by_dft_lie_higher_by_eV": [0.15, 0.15, 0.17, 0.17], "bonded_neighbours_Å": {"Hf100": "F29 1.88, F43 2.08, F40 2.13, F63 2.14, F80 2.15, C105 2.16, C106 2.57, H109 2.20"}, "bonds_that_tie_it_to_the_surface_Å": {"Hf100": [2.08, 2.13, 2.14, 2.15]}, "ligands'_bonds_to_metal_atoms_Å": ["C₂H₅: C105–Hf100 2.16, C106–Hf100 2.57"], "rise_from_its_starting_place_Å": 0.05, "bader_charges_e": {"Hf100": 2.68, "C105": -0.43, "sum over the ligands": -0.4}, "gap_eV": {"r²SCAN+rVV10": 3.45, "HSE06-D3(BJ)": 4.53}, "dipole_e_Å": 0.56}, {"state": "the surface with 2 C₂H₅ on its Hf atom and 2 F fewer", "formula": "Hf₂₁C₄H₁₀F₈₂", "other_starts_relaxed_by_dft_lie_higher_by_eV": [0.04, 0.1, 0.18], "bonded_neighbours_Å": {"Hf99": "F42 2.09, F39 2.11, F79 2.15, F62 2.27, C111 2.15, C104 2.18, C112 2.57, H115 2.21"}, "bonds_that_tie_it_to_the_surface_Å": {"Hf99": [2.09, 2.11, 2.15, 2.27]}, "ligands'_bonds_to_metal_atoms_Å": ["C₂H₅: C104–Hf99 2.18", "C₂H₅: C111–Hf99 2.15, C112–Hf99 2.57"], "rise_from_its_starting_place_Å": 0.09, "bader_charges_e": {"Hf99": 2.55, "C104": -0.49, "C111": -0.43, "sum over the ligands": -0.9}, "gap_eV": {"r²SCAN+rVV10": 3.31, "HSE06-D3(BJ)": 4.38}, "band_edges_from_the_vacuum_eV": {"r²SCAN+rVV10": {"highest_filled": -6.64, "lowest_empty": -3.33}, "HSE06-D3(BJ)": {"highest_filled": -7.26, "lowest_empty": -2.87}}, "dipole_e_Å": 0.64, "positions_Å": "F39 10.39 8.61 15.82; F42 10.80 7.47 13.69; F62 8.32 6.72 13.88; F79 10.43 4.88 14.16; Hf99 10.00 6.58 15.40; C104 11.68 5.93 16.62; C105 11.89 4.47 17.05; H106 12.56 6.26 16.04; H107 11.70 6.59 17.51; H108 11.83 3.79 16.20; H109 12.86 4.31 17.52; H110 11.12 4.16 17.77; C111 8.40 6.66 16.85; C112 8.35 5.13 16.75; H113 8.77 7.00 17.82; H114 7.45 7.13 16.63; H115 9.20 4.67 16.18; H116 7.46 4.79 16.22; H117 8.43 4.61 17.70"}, {"state": "C₂H₆", "formula": "C₂H₆", "bonded_neighbours_Å": {"H1": "C2 1.09"}, "bader_charges_e": {"H1": -0.02, "C2": 0.06}}, {"state": "HF", "formula": "HF", "bonded_neighbours_Å": {"H1": "F2 0.92"}, "bader_charges_e": {"H1": 0.72, "F2": -0.72}}, {"state": "the surface without its Hf atom and 4 F", "formula": "Hf₂₀F₈₀", "other_starts_relaxed_by_dft_lie_higher_by_eV": [0.06, 0.06, 0.12, 0.28], "bonded_neighbours_Å": {"F39": "Hf86 2.06, Hf93 2.19", "F60": "Hf91 1.89", "Hf86": "F40 1.87, F39 2.06, F75 2.07, F38 2.09, F29 2.10, F41 2.11, F4 2.19", "Hf85": "F17 2.03, F23 2.03, F69 2.04, F49 2.05, F10 2.07, F77 2.08, F63 2.14", "Hf91": "F60 1.89, F30 1.95, F72 2.06, F28 2.10, F66 2.12, F59 2.15, F26 2.18", "F54": "Hf88 1.89", "F77": "Hf85 2.08, Hf99 2.17", "Hf88": "F34 1.89, F54 1.89, F79 2.11, F19 2.13, F64 2.19, F72 2.19, F8 2.30"}, "gap_eV": {"r²SCAN+rVV10": 6.17, "HSE06-D3(BJ)": 7.77}, "dipole_e_Å": 0.2, "positions_Å": "F39 10.83 -3.71 14.05; F54 17.35 -6.09 15.37; F60 8.37 -4.95 13.74; F77 12.93 -8.37 13.70; Hf85 11.38 -7.84 12.42; Hf86 11.46 -1.85 14.67; Hf88 15.67 -5.58 14.66; Hf91 7.07 -4.49 12.45"}, {"state": "HfF₂(C₂H₅)₂", "formula": "HfC₄H₁₀F₂", "other_starts_relaxed_by_dft_lie_higher_by_eV": [0.01], "bonded_neighbours_Å": {"Hf1": "F2 1.90, F3 1.90, C11 2.19, C4 2.19"}, "bader_charges_e": {"Hf1": 2.46, "C4": -0.47, "C11": -0.47}, "homo_lumo_gap_eV": {"r²SCAN+rVV10": 4.87, "HSE06-D3(BJ)": 5.84}, "positions_Å": "Hf1 7.11 8.91 7.77; F2 6.39 7.69 6.51; F3 6.25 10.59 7.91; C4 7.11 7.90 9.71; C5 8.09 6.72 9.67; H6 6.10 7.55 9.96; H7 7.39 8.60 10.51; H8 7.83 6.00 8.88; H9 8.10 6.15 10.61; H10 9.12 7.04 9.48; C11 9.22 9.29 7.35; C12 9.84 10.02 8.55; H13 9.33 9.89 6.44; H14 9.75 8.35 7.15; H15 9.34 10.97 8.75; H16 10.90 10.26 8.39; H17 9.79 9.43 9.46"}, {"state": "HfF₄", "formula": "HfF₄", "bonded_neighbours_Å": {"Hf1": "F5 1.89, F2 1.89, F4 1.89, F3 1.89"}, "bader_charges_e": {"Hf1": 2.78, "F5": -0.69}}, {"state": "Zn(C₂H₅)₂", "formula": "ZnC₄H₁₀", "bonded_neighbours_Å": {"Zn1": "C2 1.93, C9 1.93"}, "bader_charges_e": {"Zn1": 0.78, "C9": -0.31}}, {"state": "ZnF(C₂H₅)", "formula": "ZnC₂H₅F", "bonded_neighbours_Å": {"Zn1": "F2 1.74, C3 1.90"}, "bader_charges_e": {"Zn1": 0.99, "F2": -0.72, "C3": -0.27}}]}, "run_times": ["r²SCAN+rVV10 relaxation in our DFT code, with the learned potential PET-MAD choosing the steps, 20 runs (100 to 117 atoms): 50 to 381 s each on 16 vCPUs (AMD EPYC, Intel Xeon).", "r²SCAN+rVV10 single point in our DFT code, with a search for lower electronic states, 20 runs (100 to 117 atoms): 89 to 973 s each on 16 vCPUs (AMD EPYC, Intel Xeon).", "search for low forms with the learned potential PET-MAD and D3(BJ), 7 runs (100 to 117 atoms): 1,200 to 4,110 s each on 16 vCPUs (AMD EPYC, Intel Xeon).", "search for low forms with the learned potential PET-MAD and D3(BJ) (105 atoms): 1,984 s on 32 vCPUs (AMD EPYC).", "rev-vdW-DF2 single point in our DFT code, with a search for lower electronic states, 5 runs (100 to 117 atoms): 50 to 155 s each on 16 vCPUs (AMD EPYC, AMD EPYC 9755, Intel Xeon).", "RPBE single point in our DFT code, with a search for lower electronic states, 5 runs (100 to 117 atoms): 32 to 99 s each on 16 vCPUs (AMD EPYC, Intel Xeon).", "HSE06-D3(BJ) single point in our DFT code, with a search for lower electronic states (105 atoms): 20 s on one H200.", "ωB97M-V single point in our DFT code, with a search for lower electronic states (105 atoms): 47 s on one H200.", "HSE06-D3(BJ) single point in our DFT code, with a search for lower electronic states, 2 runs (111 to 117 atoms): 23 to 30 s each on one H100.", "ωB97M-V single point in our DFT code, with a search for lower electronic states, 2 runs (111 to 117 atoms): 68 to 72 s each on one H100.", "search for a molecule's low forms with the learned potential OrbMol-v2, 6 runs (2 to 17 atoms): 11 to 43 s each on 8 vCPUs (AMD EPYC, Intel Xeon).", "r²SCAN+rVV10 relaxation of a molecule in our DFT code, with the learned potential OrbMol-v2 choosing the steps, 7 runs (2 to 17 atoms): 12 to 55 s each on 16 vCPUs (AMD EPYC).", "r²SCAN+rVV10 single point of a molecule in our DFT code, with a search for lower electronic states, 7 runs (2 to 17 atoms): 32 to 105 s each on 8 vCPUs (AMD EPYC).", "rev-vdW-DF2 single point of a molecule in our DFT code, with a search for lower electronic states, 6 runs (2 to 17 atoms): 18 to 64 s each on 8 vCPUs (AMD EPYC).", "RPBE single point of a molecule in our DFT code, with a search for lower electronic states, 6 runs (2 to 17 atoms): 9 to 37 s each on 8 vCPUs (AMD EPYC).", "HSE06-D3(BJ) single point of a molecule in our DFT code, with a search for lower electronic states, 2 runs (2 to 8 atoms): 19 to 24 s each on 8 vCPUs (AMD EPYC).", "ωB97M-V single point of a molecule in our DFT code, with a search for lower electronic states, 2 runs (2 to 8 atoms): 65 to 66 s each on 8 vCPUs (AMD EPYC).", "HSE06-D3(BJ) single point in our DFT code, with a search for lower electronic states, 2 runs (100 atoms): 699 to 877 s each on 16 vCPUs (Intel Xeon).", "ωB97M-V single point in our DFT code, with a search for lower electronic states, 2 runs (100 atoms): 3,264 to 3,282 s each on 16 vCPUs (Intel Xeon).", "HSE06-D3(BJ) single point of a molecule in our DFT code, with a search for lower electronic states, 4 runs (5 to 17 atoms): 10 to 14 s each on one H200.", "ωB97M-V single point of a molecule in our DFT code, with a search for lower electronic states, 3 runs (9 to 17 atoms): 15 to 20 s each on one H200.", "ωB97M-V single point of a molecule in our DFT code, with a search for lower electronic states (5 atoms): 17 s on one H100."]}